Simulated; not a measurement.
{"formula": "Bi2AuSe2", "space_group": "P2_1/m", "property": "optical response and colour of a metal", "method": {"name": "r²SCAN+rVV10", "program": "dft", "known_error": "In our tests on 21 metals, its reflectance near 633 nm missed the measured one by 4 percentage points in the median, but by 19 to 28 in copper, TiN and AuAl₂, and in an earlier test by 38 in VN."}, "notes": ["The spectrum is that of independent particles, without local fields or spin–orbit coupling. The free electrons' damping isn't calculated, but taken as 0.1 eV. The transitions between bands are smeared by 0.1 eV, and their lifetimes, which would smooth peaks and dips, are left out.", "A reflectance is a flat surface's at normal incidence, and the colour is that of its mirror reflection in daylight. They and ε are means over polarisations. The film is free-standing and has that mean ε, and the sunlight is AM1.5G. The sphere is far smaller than the wavelength, and a value for a range is a mean over photon energy.", "r²SCAN+rVV10 puts the filled d bands of Au too high, so any transitions from them begin too low, in a true metal by some tenths of an eV.", "The lowest plasmon is taken as the first energy at which ε₁ rises through zero with an ε₂ under 2, or under 5 if that zero is sharp. The strongest peak of energy loss can lie far higher. Over 8 eV ε₁ often grazes zero, so the plasmon can be many eV wide, and another zero could have counted. Its energy hasn't been tested against measurement."], "caution": "The crystal's structure or ground state is in some doubt; see the notes after the results.", "values": {"unscreened_plasma_energy_of_free_electrons_eV": 2.25, "least_unscreened_plasma_energy_over_polarisations_eV": 1.35, "polarisation_of_plasmon_and_onset": "in the direction in which the crystal conducts best", "lowest_plasmon_eV": 15.38, "interband_onset_eV": null, "reflectance_percent": {"450 nm": 54, "550 nm": 51, "633 nm": 52, "650 nm": 52}, "permittivity_at_633_nm": {"ε1": 9.7, "ε2": 23}, "interband_ε2": {"0.5 eV": 13, "0.75 eV": 8.9, "1 eV": 11, "1.25 eV": 17, "1.5 eV": 28, "2 eV": 23, "3 eV": 22, "5 eV": 6.2}, "colour_CIELAB": {"L*": 77, "a*": 0, "b*": -3, "C*": 3}, "sunlight_absorbed_by_an_opaque_piece_percent": 49, "daylight_through_a_10_nm_film_percent": 19, "width_of_hyperbolic_range_eV": 0.19, "absorption_of_a_small_sphere_in_water_um2_per_um3": {"400 to 700 nm": 9.6, "700 to 1350 nm": 2.9}, "mean_interband_ε2_from_800_to_2500_nm": 15}, "structure": {"cell": {"a": 5.807, "b": 4.084, "c": 11.943, "beta": 100.43}, "sites": [["Bi", "2e", 0.1872, 0.25, 0.1303], ["Bi", "2e", 0.2875, 0.25, 0.5901], ["Au", "2e", 0.6622, 0.25, 0.9966], ["Se", "2e", 0.6627, 0.25, 0.2376], ["Se", "2e", 0.7865, 0.25, 0.5983]], "relaxed_in": "r²SCAN+rVV10", "starting_structure": "a calculated one from the Alexandria database"}, "ground_state": {"method": "r²SCAN+rVV10", "program": "dft", "energy_above_hull_meV_per_atom": 108, "magnetic_order": "none"}, "notes_on_the_results": {"notes": ["The free electrons' plasma energy is 2.25 eV (3.4 along b, 1.4 nearly perpendicular to the ab plane and 1.4 at 3° from a). The plasmon is given for light polarised in the direction in which the crystal conducts best. That polarisation's ε₁ first rises through zero at 0.72 eV, but with an ε₂ of 14 that is too damped to count as a plasmon. The lowest zero that is sharp, or has little loss, is the plasmon at 15.38 eV.", "Up to 8 eV, the mean ε₂ of the transitions between bands has local peaks of 13 at 0.5 eV and 28 at 1.5 eV. For light polarised in the direction in which the crystal conducts best, the ε₂ of the transitions between bands is already over 1 at 0.3 eV, the lowest energy that is looked at, so no onset is given. A clear window, in which it stays under 1 just above the plasmon, is looked for only where the plasmon lies under 5 eV.", "At 633 nm, depending on the polarisation, the reflectance runs from 49 to 57%, a contrast of 8 points.", "The absorption of a small sphere of it in water has no strong, clear peak between 0.5 and 5 eV, but rises to 82 μm² per μm³ by 5 eV. The sphere's plasmon needs ε₁ near −3.5 and a small ε₂.", "From 0.3 eV, the lowest energy that is looked at, to 0.49 eV the crystal is hyperbolic: ε₁ is negative for one polarisation and positive for another, and in both larger in size than ε₂. The loss matters least at 0.33 eV, where ε is −68 + 36i along b and 31 + 19i nearly perpendicular to the bc plane. Its upper end is set by the negative ε₁, and just beyond it ε is −18 + 18i along b.", "The remaining notes are on the crystal's structure and ground state.", "The crystal's relaxation moved far from the starting structure.", "Spin–orbit coupling takes the ground state's density of states at the Fermi level from 0.19 to 0.23 per eV per atom."]}, "run_times": {"this_property": ["r²SCAN+rVV10 single point with independent-particle optics (10 atoms, 216 k-points, 158 bands, k·p interpolation between the k-points): 57 s on 16 vCPUs (AMD EPYC)."]}}